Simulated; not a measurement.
{"property": "adsorption energy", "adsorbate": "NH2", "adsorbate_name": "amino radical", "adsorbate_formula": "H2N", "surface": "bare rutile TiO₂(110)", "series": ["Adsorption of NHx on bare rutile TiO₂(110), changing the number of H", "Adsorption of the radicals CH3, NH2, OH and F on bare rutile TiO₂(110), changing the element", "Adsorption of NH2 on the bare (110) faces of rutile oxides, changing the metal", "Adsorption of NH2 on bare TiO₂ and SrTiO₃, changing the form and face", "Adsorption of NH2 on rutile TiO₂(110), changing how the surface is ended"], "definition": "The energy of the slab with one adsorbate, less those of the relaxed clean slab and the free adsorbate, so that a negative one means binding. It has no zero-point, thermal or spin–orbit term.", "method": "Plane-wave PAW DFT, with a dipole correction and Gaussian smearing of 0.01 eV, extrapolated to none. r²SCAN+rVV10 relaxed the slabs at a cutoff of 570 eV with a shifted 2×2 mesh. rev-vdW-DF2, RPBE-D3, HSE06-D3 and ωB97M-V are self-consistent single points on those structures, at 510 eV (570 for ωB97M-V). D3 is the dftd3 library's, with zero damping for RPBE and Becke–Johnson damping for HSE06. The free adsorbate is in a box, at Γ. The DFT code's cutoffs are the middle of a smooth edge, and its single points have its search for lower electronic states. Its runs with the adsorbate are spin-polarised, with the total moment held.", "slab": "The slab was cut from the bulk crystal, with 3 trilayers, of which the lowest is held. Its back has split water, which stands in for the crystal below. Its cell has 78 O, 12 H and 36 Ti, and one adsorbate on one side, which is 0.87 per nm².", "search": "The learned potential PET-MAD with D3 proposed poses from 80 starts and 24 further moves. DFT took a few steps in 10 trials, and went on to relax 3. The search was for the whole molecule, and didn't look for its reactions, whose products may lie much lower. Starts were put in contact, so a barrier may lie between the gas and a structure here.", "known_errors": "Against 25 measured energies of small molecules on bare MgO, TiO₂ and ZnO, r²SCAN+rVV10 passed our check. It missed them by 0.12 eV on average (20% of their mean), always binding too strongly, and changes between like cases by 0.08 eV (23%). The other methods' errors in the energies were 9% in rev-vdW-DF2, 17% in RPBE-D3, 24% in HSE06-D3 and 19% in ωB97M-V. None of those adsorbates was a radical or a reactive fragment, so this case counts as unchecked. In 76 adsorptions of molecules on silicon and, less often, its oxide and nitride, mostly weak ones, the mean differences from our values corrected to CCSD(T) were 8% (0.05 eV) for r²SCAN+rVV10, 10% for rev-vdW-DF2, 12% for ωB97M-V, 15% for RPBE-D3 and 17% for HSE06-D3. In 70 random cases, two searches that were at least as thorough as this one differed by over 0.05 eV in five (by up to 1.2 eV, or about 50%), and in a sixth only one of them found a minimum with the molecule whole. So a lower structure is missed in a few per cent or more. In 25 cases, 1.3 to 2 times the area moved the energy by 0.02 eV on average (1%), and 0.19 at most. In 27 cases on nine crystalline faces, a slab half as thick again moved it by 0.01 eV on average (1%) and 0.08 at most, but on rutile TiO₂(110) the thickness moved it by up to 0.3 eV (12%).", "notes": ["Binding on this face swings with the number of layers. On the bare slab, split water is bound about 0.1 eV (8%) more strongly than the mean for six and seven layers, and NH₃ within 2% of it. The slab's highest filled level lies in its lower half, about 0.3 eV inside the upper half's gap."], "adsorption_energy_eV": {"r²SCAN+rVV10": -1.26, "rev-vdW-DF2": -1.17, "RPBE-D3": -1.04, "HSE06-D3": -1.22, "ωB97M-V": -1.23}, "agreement": "The 5 functionals agree on the sign. They span 0.22 eV, or 17% of r²SCAN+rVV10's value.", "in_r²SCAN+rVV10": {"geometry": {"about": "A bond here is a distance within 0.4 Å of the sum of two covalent radii, or 0.3 Å with H.", "binding": "Its N is bonded to 1 Ti of the surface.", "bonds_to_the_surface": {"adsorbate N (which had bonds to 2 H) to surface Ti (which had bonds to 5 O)": {"ang": [2.18], "bond_index_ICOBI": [0.37]}}, "height_of_its_lowest_N_over_the_outermost_O_ang": 0.86, "its_most_changed_bonds_free_and_adsorbed_ang": {"N–H": [[1.026, 1.02], [1.026, 1.023]]}, "angles_free_and_adsorbed_deg": {"at its bonded N": [[102.8], [111.5]]}, "largest_move_in_the_slab_but_for_H_ang": {"Ti": 0.11}, "shortest_distance_to_its_periodic_images_ang": 10.07}, "parts_of_the_energy_eV": {"straining_the_slab": 0.2, "straining_the_adsorbate": 0.05, "joining_the_two_in_those_shapes": -1.51}, "rVV10's_term_within_the_whole_eV": -0.15, "bader_charges_e": {"net_on_the_adsorbate's_atoms": 0.06, "at_its_closest_bonds_before_and_after": {"adsorbate N (which had bonds to 2 H)": [-0.67, -0.8], "surface Ti (which had bonds to 5 O)": [2.33, 2.36]}}, "dipole_of_the_free_adsorbate_debye": 1.77, "shift_of_the_vacuum_level_on_adsorption_eV": -0.73, "moments_muB": {"free_adsorbate": 1.0, "clean_slab": 0.0, "slab_with_the_adsorbate": 1.0, "of_which_on_the_adsorbate_by_hirshfeld": 0.91}, "vibrations": {"about": "Harmonic and unscaled. The slab is fixed but for atoms bonded to the adsorbate (unless 6.5 or more times as heavy as their partner), so some modes are partly the slab's. The zero-point change is with all of it fixed. The adsorbed list has only modes with over 12% of their kinetic energy on the adsorbate. Modes against the surface are rough, and those under 100 cm⁻¹ aren't listed.", "free_per_cm": [3455, 3361, 1531], "adsorbed_per_cm": [3527, 3402, 1476, 619, 529, 397, 272, 234, 104], "change_of_zero_point_energy_on_adsorption_eV": 0.12}, "other_relaxed_structures": [{"binding": "Its N is bonded to 1 O and 1 Ti of the surface.", "closest_bonds": ["adsorbate N (which had bonds to 2 H) to surface O (which had bonds to 2 Ti), 1.43 Å", "adsorbate N (which had bonds to 2 H) to surface Ti (which had bonds to 5 O), 2.38 Å"], "energy_from_the_same_zero_eV": -0.55}], "structure": {"about": "In Å, from the slab's nearest atom, with z along the outward normal.", "cell_ang": [[10.972, 0.0, 0.0], [3.312, 10.46, 0.0], [0.0, 0.0, 27.0]], "adsorbate": ["N 0.09 -0.13 2.18", "H -0.35 0.49 2.86", "H 0.63 -0.86 2.64"], "nearest_atoms_of_the_slab": ["Ti 0.00 0.00 0.00", "O 1.89 -2.57 1.32", "O 1.95 -0.11 0.15", "O -0.48 -1.89 0.15", "O 0.49 1.87 0.18", "O -1.93 0.09 0.18", "O -1.89 2.58 1.32", "Ti 0.73 -3.50 0.24", "Ti 3.12 -1.75 0.24", "Ti 2.39 1.74 -0.14", "Ti -2.38 -1.76 -0.14", "O -0.46 -4.35 1.32", "O 4.29 -0.87 1.32"]}}, "orbital_levels_from_the_vacuum_eV": {"about": "A thin slab's edges differ from a thick crystal's, and may be those of either face. An empty level within 1.2 eV of the vacuum is left out.", "r²SCAN+rVV10": {"clean_slab_over_the_whole_zone": {"highest_filled": -7.53, "lowest_empty": -5.3}, "free_adsorbate": {"highest_filled": -7.51, "lowest_empty": -3.56}, "clean_slab_on_the_mesh": {"highest_filled": -7.59, "lowest_empty": -5.22}, "with_the_adsorbate_on_the_mesh": {"highest_filled": -6.86, "lowest_empty": -5.42, "shares_of_those_on_the_adsorbate": [0.0, 0.82]}}, "HSE06": {"clean_slab_over_the_whole_zone": {"highest_filled": -8.26, "lowest_empty": -4.88}, "free_adsorbate": {"highest_filled": -8.4, "lowest_empty": -3.23}, "clean_slab_on_the_mesh": {"highest_filled": -8.33, "lowest_empty": -4.82}, "with_the_adsorbate_on_the_mesh": {"highest_filled": -7.57, "lowest_empty": -5.03, "shares_of_those_on_the_adsorbate": [0.0, 0.83]}}}, "runs_below": "They are those on the slab with its adsorbate, and any that ran out of memory. The references' had like inputs, and are left out with their warnings. The first steps were stopped after six on purpose, which the DFT code can call a failure.", "run_times": ["search for poses with the learned potential PET-MAD-S 1.6.0 and D3 (129 atoms): 921 s on 16 vCPUs (AMD EPYC).", "r²SCAN+rVV10 first steps from several poses in the DFT code, 3 runs (129 atoms): 992 to 2,259 s each on 8 vCPUs (AMD EPYC).", "r²SCAN+rVV10 relaxation, 3 runs (129 atoms): 379 to 668 s each on 8 vCPUs (AMD EPYC).", "run in the DFT code that needed more memory: 1,608 s on 8 vCPUs (AMD EPYC).", "r²SCAN+rVV10 forces at displaced structures, for vibrations, in the DFT code (129 atoms): 2,061 s on 16 vCPUs (AMD EPYC).", "r²SCAN+rVV10 single point, 3 runs (129 atoms): 305 to 571 s each on 16 vCPUs (AMD EPYC, Intel Xeon).", "rev-vdW-DF2 and RPBE single points (129 atoms): 291 s on 16 vCPUs (AMD EPYC).", "HSE06 single point (129 atoms): 47 s on one H200.", "ωB97M-V single point (129 atoms): 110 s on one H200."]}